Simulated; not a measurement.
{"formula": "Tl4OBrCl", "space_group": "P2_1/m", "property": "electric field gradients and quadrupole couplings", "method": {"name": "r²SCAN+rVV10", "program": "dft", "known_error": "In our tests on 74 crystals, 83 quadrupole couplings of various elements lay typically 10% from the measured ones, and within 25% four times in five, though small ones can be far off."}, "notes": ["The gradients are for atoms at rest. Vzz is the tensor's principal value of largest size. A coupling is the size of eQVzz/h, for the isotope's tabulated quadrupole moment Q (Stone, IAEA, INDC(NDS)-0833, 2021). A site's number counts its element's sites in the structure's order.", "Spin–orbit coupling is left out, which can move the gradients at and beside Tl. In our tests it moved some heavy elements' by next to nothing, and Bi's in Bi₂Se₃ by over half.", "We haven't compared a gradient at Tl1, Tl2 and Tl3 with measurement, so the known error doesn't cover it.", "The remaining notes are on the crystal's structure and ground state.", "The gap in r²SCAN+rVV10 is typically 20 to 30% too narrow, by our tests.", "With spin–orbit coupling a gap in r²SCAN+rVV10 is usually too narrow, so it needn't be nearer the real one than the gap without."], "structure": {"cell": {"a": 7.608, "b": 6.889, "c": 8.133, "beta": 105.51}, "sites": [["Tl", "2e", 0.1121, 0.25, 0.3896], ["Tl", "2e", 0.1469, 0.25, 0.8894], ["Tl", "4f", 0.4928, 0.003, 0.286], ["O", "2e", 0.2978, 0.25, 0.6744], ["Br", "2e", 0.6959, 0.25, 0.0493], ["Cl", "2e", 0.8155, 0.25, 0.5754]], "relaxed_in": "r²SCAN+rVV10", "starting_structure": "a calculated one from the Alexandria database"}, "values": {"sites": {"Tl1": {"Vzz_1e21_V_per_m2": -38.4, "asymmetry": 0.38}, "Tl2": {"Vzz_1e21_V_per_m2": -45.2, "asymmetry": 0.21}, "Tl3": {"Vzz_1e21_V_per_m2": -42.6, "asymmetry": 0.02}, "O": {"Vzz_1e21_V_per_m2": -0.5, "asymmetry": 0.01, "isotope": "17O", "quadrupole_coupling_size_MHz": 0.311, "highest_NQR_line_MHz": 0.093}, "Br": {"Vzz_1e21_V_per_m2": -5.37, "asymmetry": 0.63, "isotope": "79Br", "quadrupole_coupling_size_MHz": 40.1, "highest_NQR_line_MHz": 21.3}, "Cl": {"Vzz_1e21_V_per_m2": 1.31, "asymmetry": 0.29, "Vzz_axis": "at 42° to its shortest bond (to Tl)", "isotope": "35Cl", "quadrupole_coupling_size_MHz": 2.59, "highest_NQR_line_MHz": 1.31}}}, "ground_state": {"method": "r²SCAN+rVV10", "program": "dft", "energy_above_hull_meV_per_atom": 36, "magnetic_order": "none"}, "notes_on_the_results": {"notes": ["By Löwdin's projections, Cl's p orbital along the axis of Vzz holds 1.78 electrons, and the two across it 1.82 each on average. These counts move charge from anions to cations, so they compare only between sites with like neighbours, and to about 0.03 electron. In our tests an imbalance of under 0.2 electron followed the gradient poorly."]}, "run_times": {"this_property": ["r²SCAN+rVV10 single point with electric field gradients (14 atoms, 96 k-points): 14 s on 16 vCPUs (Intel Xeon).", "r²SCAN+rVV10 single point (14 atoms, 96 k-points): 17 s on 16 vCPUs (Intel Xeon).", "Together these used 8.3 vCPU-minutes."]}}